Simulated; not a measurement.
{"formula": "C6H5FN2O4", "space_group": "Pc", "property": "band gap", "method": {"name": "HSE06, without phonons or spin–orbit coupling, but for the values that name the coupling", "program": "dft", "known_error": "In our tests on crystals of molecules or rare-gas atoms, HSE06's gap was 2 to 4.6 eV narrower than our G₀W₀'s and 3.8 narrower than one measured band gap, though 0.3 above one edge of absorption."}, "notes": ["Coordinates of k are in the reciprocal axes of the conventional cell."], "caution": "The crystal's structure or ground state is in some doubt; see the notes after the results.", "values": {"band_gap_eV": 4.63, "gap_type": "indirect", "valence_top_at": "Γ", "conduction_bottom_at": "zone-boundary point k = (0.5, 0.5, 0)", "least_direct_gap_eV": 4.66, "least_direct_gap_at": "Γ", "band_gap_with_spin_orbit_eV": 4.63}, "structure": {"cell": {"a": 6.574, "b": 5.096, "c": 11.563, "beta": 85.55}, "sites": [["C", "2a", 0, -0.0325, 0], ["C", "2a", 0.0588, 0.2309, 0.5889], ["C", "2a", 0.1339, 0.2333, 0.3196], ["C", "2a", 0.2969, 0.1504, 0.8867], ["C", "2a", 0.4364, 0.0475, 0.2055], ["C", "2a", 0.4365, 0.1496, 0.7951], ["H", "2a", -0.0083, 0.164, 0.0372], ["H", "2a", 0.2678, 0.378, 0.1693], ["H", "2a", 0.2963, 0.3007, 0.9526], ["H", "2a", 0.8474, 0.0818, 0.4759], ["H", "2a", 0.9758, 0.3635, 0.7408], ["O", "2a", 0.1947, 0.3918, 0.5673], ["O", "2a", 0.5503, 0.0635, 0.1175], ["O", "2a", 0.9492, 0.2113, 0.6874], ["O", "2a", 0.9994, 0.4036, 0.3305], ["N", "2a", 0.1447, 0.0341, 0.3987], ["N", "2a", 0.2793, 0.2299, 0.2291], ["F", "2a", 0.5764, 0.3394, 0.7842]], "relaxed_in": "r²SCAN+rVV10", "starting_structure": "a measured one from the Crystallography Open Database"}, "ground_state": {"method": "r²SCAN+rVV10", "program": "dft", "energy_above_hull_meV_per_atom": 210, "band_gap_eV": 3.7, "magnetic_order": "none"}, "notes_on_the_results": {"notes": ["Spin–orbit coupling doesn't change the gap in r²SCAN on this structure, and so is taken not to change HSE06's.", "The remaining notes are on the crystal's structure and ground state.", "The crystal's relaxation moved far from the starting structure."]}, "run_times": {"this_property": ["HSE06 single point with band energies (36 atoms, 18 k-points, bands at 7 k-points): 31 s on 16 vCPUs (AMD EPYC).", "r²SCAN single point (36 atoms, 24 k-points): 15 s on 4 vCPUs (AMD EPYC).", "r²SCAN single point (36 atoms, 108 k-points): 13 s on 16 vCPUs (AMD EPYC).", "r²SCAN single point with band energies, 2 runs (36 atoms, 24 k-points): 10 s (bands at 15 k-points) and 18 s (bands at 69 k-points) on 16 vCPUs (AMD EPYC).", "r²SCAN+SOC single point with band energies (36 atoms, 24 k-points, with a search for the band edges over many further k-points): 85 s on 16 vCPUs (AMD EPYC).", "Together these used 43 vCPU-minutes.", "Of these, the runs added for a study of the band edges with spin–orbit coupling (methods run: r²SCAN, r²SCAN+SOC) used 35 vCPU-minutes.", "A calculation may also rest on runs that weren't added for it."]}}